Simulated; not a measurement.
{"formula": "Bi2O2(TeO3)", "space_group": "Aem2", "property": "pair of antisites", "of": {"defect": "Bi and Te on each other's sites", "charge": 0}, "method": {"name": "r²SCAN+rVV10 supercell, relaxed in a fixed cell", "program": "dft", "known_error": "It wasn't checked against measurement; in seven tests a larger cell changed it by up to 0.34 eV, and may change it by more where the two atoms aren't neighbours or leave their sites."}, "notes": ["Two nearby atoms of unlike elements, from among Bi and Te, were exchanged in a supercell of 96 atoms that repeats every 11.5 Å, and all atoms were relaxed in the fixed cell.", "Only the neutral defect was calculated, though in a crystal with a gap a charged one may cost less.", "An element's sites are numbered in the order in which the structure lists them.", "The values leave out spin–orbit coupling.", "The remaining notes are on the crystal's structure and ground state.", "Without spin–orbit coupling, a wide gap in r²SCAN+rVV10 of an oxide of Bi is typically within about 10% of the measured edge of absorption."], "values": {"energy_to_exchange_two_nearby_atoms_eV": 0.74}, "structure": {"cell": {"a": 11.542, "b": 16.442, "c": 5.497}, "sites": [["Bi", "4c", 0.1208, 0.25, 0], ["Bi", "4c", 0.3763, 0.25, 0.4822], ["Bi", "8d", 0.1088, 0.085, 0.4682], ["Te", "8d", 0.3685, 0.0797, 0.9602], ["O", "4a", 0, 0, 0.2671], ["O", "4c", 0.2095, 0.25, 0.3492], ["O", "8d", 0.0186, 0.1606, 0.1884], ["O", "8d", 0.2349, 0.0454, 0.1216], ["O", "8d", 0.2965, 0.1593, 0.7682], ["O", "8d", 0.4336, 0.1449, 0.2061]], "relaxed_in": "r²SCAN+rVV10", "starting_structure": "a measured one from the Crystallography Open Database"}, "ground_state": {"method": "r²SCAN+rVV10", "program": "dft", "energy_above_hull_meV_per_atom": 0, "magnetic_order": "none"}, "notes_on_the_results": {"notes": ["The cheapest pair is Bi1–Te (4.01 Å), whose exchange takes 0.74 eV.", "The mean distance to the atoms that were nearest to each site goes from 2.16 to 1.90 Å with Te on Bi1's site (3 O) and from 1.87 to 2.09 Å with Bi on Te's site (3 O).", "The crystal's gap in r²SCAN+rVV10 is 2.48 eV, and the swap leaves no level deep in it, and no free electrons or holes.", "A learned potential (PET-OMat) finds the crystal itself ready to distort, which may be its own error, so DFT started from the undistorted crystal. Other minima weren't looked for, and one may be lower. Also relaxed: Bi2–Te (4.01 Å), 0.08 eV higher; Bi3–Te (4.10 Å), 0.11 eV higher; Bi2–Te (3.84 Å), 0.18 eV higher; Bi3–Te (4.04 Å), 0.27 eV higher; Bi2–Te (4.07 Å), 0.53 eV higher."]}, "run_times": {"this_property": ["The learned potential PET-OMat, relaxations of a supercell with an antisite pair (96 atoms, 6 defect positions): 1.9 min on 16 vCPUs (Intel Xeon).", "r²SCAN+rVV10 relaxation in a fixed cell, 7 runs (96 atoms, 4 k-points): from 48 s (6 steps) to 1.9 min (10 steps) on 16 vCPUs (AMD EPYC), summing to 10 min.", "r²SCAN+rVV10 single point, 17 runs: from 19 s (32 atoms, 48 k-points) to 95 s (96 atoms, 16 k-points) on 16 vCPUs (AMD EPYC), summing to 17 min.", "Together these used 7.6 vCPU-hours.", "Its runs, timed or not, include those on the perfect crystal."]}}